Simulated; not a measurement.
{"formula": "MgCd2ZnTe4", "space_group": "I-4", "property": "surface energy and band edges", "of": {"face": "(1 1 0)", "terminations": ["Te, with MgCd at 0.11 Å beneath it as cut", "CdZnTe2, with Te at 2.15 Å beneath it as cut"]}, "method": {"name": "r²SCAN+rVV10 on a slab, with HSE06 for the band edges that are marked so", "program": "dft", "known_error": "In our tests on ten faces, ionisation energies were on average 0.4 eV off in HSE06 and 0.8 in r²SCAN, and up to 1.1 and 1.7 too low (MgO), and seven faces' affinities 0.3 and 0.4 eV off on average, and up to 0.9 and 1.2; the surface energy is untested."}, "notes": ["Those differ slightly, which adds to the error of any difference between the runs, and can by itself fail a check.", "The cut breaks 3.5 Cd–Te (2.82 to 2.83 Å), 1.7 Mg–Te (2.77 Å) and 1.7 Zn–Te (2.64 Å) bonds per nm², for the two new faces together.", "The slab's two sides differ, so its energy and stress are their means, and any pair of numbers is in the order of the terminations.", "The slab is bare and stoichiometric. A learned potential (PET-OMat) chose its cut and starting positions, from which r²SCAN+rVV10 relaxed it, with its middle held. A reconstruction may have been missed.", "The remaining notes are on the crystal's structure and ground state.", "The gap in r²SCAN+rVV10 is typically 20 to 30% too narrow, by our tests.", "With spin–orbit coupling a gap in r²SCAN+rVV10 is usually too narrow, so it needn't be nearer the real one than the gap without."], "values": {"mean_surface_energy_J_per_m2": 0.41, "ionisation_energy_eV": [5.6, 5.73], "electron_affinity_eV": [3.85, 3.98], "ionisation_energy_hse06_eV": [5.84, 5.96], "electron_affinity_hse06_eV": [3.69, 3.82], "mean_tensile_surface_stress_averaged_over_directions_N_per_m": 0.3, "outer_atoms_move_out_from_slab_middle_A": [{"Te": 0.2}, {"Te": 0.23, "Zn": -0.58, "Cd": -0.57}]}, "structure": {"cell": {"a": 6.387, "c": 12.766}, "sites": [["Mg", "2a", 0, 0, 0], ["Cd", "2b", 0, 0, 0.5], ["Cd", "2c", 0, 0.5, 0.25], ["Zn", "2d", 0, 0.5, 0.75], ["Te", "8g", 0.2345, 0.2593, 0.8711]], "relaxed_in": "r²SCAN+rVV10", "starting_structure": "a calculated one from the Open Quantum Materials Database", "slab": {"atoms": 40, "thickness_A": 22.6, "surface_cell": {"a": 7.82, "b": 7.82, "gamma": 109.4}}}, "ground_state": {"method": "r²SCAN+rVV10", "program": "dft", "energy_above_hull_meV_per_atom": 8, "magnetic_order": "none"}, "notes_on_the_results": {"notes": ["The values leave out spin–orbit coupling, which takes the crystal's gap from 1.75 to 1.49 eV, and can move both band edges."]}, "run_times": {"this_property": ["The learned potential PET-OMat, first guess at the structure, which DFT may not use (8 atoms): 8 s on 4 vCPUs (AMD EPYC).", "The learned potential PET-OMat, screening and relaxations of candidate slabs, 3 runs (at most 128 atoms): from 44 s (1 face) to 3.8 min (14 faces) on 16 vCPUs (AMD EPYC), summing to 5.8 min.", "r²SCAN+rVV10 single point, 12 runs: from 19 s (24 atoms, 16 k-points, cell with vacuum) to 2.6 min (48 atoms, 36 k-points, cell with vacuum) on 16 vCPUs, summing to 12 min.", "r²SCAN+rVV10 single point, 7 runs: from 6 s (8 atoms, 4×4×4 k-mesh) to 34 s (16 atoms, 36 k-points) on 4 vCPUs, summing to 2.6 min.", "r²SCAN+rVV10 relaxation in a fixed cell, 5 runs (cell with vacuum): from 24 s (40 atoms, 3 k-points, 4 steps) to 87 s (64 atoms, 3 k-points, 5 steps) on 16 vCPUs (AMD EPYC), summing to 4.3 min.", "r²SCAN+rVV10 relaxation in a fixed cell (16 atoms, 9 k-points, cell with vacuum, 6 steps): 53 s on 4 vCPUs (AMD EPYC 9R14).", "r²SCAN+rVV10 single point with band energies, 3 runs (cell with vacuum): from 39 s (24 atoms, 16 k-points, bands at 20 k-points) to 3.0 min (64 atoms, 8 k-points, bands at 11 k-points) on 16 vCPUs (AMD EPYC), summing to 5.1 min.", "r²SCAN+rVV10 single point with band energies (8 atoms, 32 k-points, bands at 1 k-point): 7 s on 4 vCPUs (AMD EPYC).", "HSE06 single point with band energies (8 atoms, 32 k-points, bands at 1 k-point): 17 s on 16 vCPUs (AMD EPYC).", "HSE06 single point, 4 runs (cell with vacuum): from 3.8 min (16 atoms, 4 k-points) to 30 min (32 atoms, 4 k-points) on 16 vCPUs (AMD EPYC), summing to 57 min.", "r²SCAN+rVV10 relaxation in a fixed cell, 2 runs (4 k-points, cell with vacuum): 3.6 min (32 atoms, 5 steps) and 15 min (48 atoms, 9 steps) on 16 vCPUs (AMD EPYC).", "r²SCAN+rVV10 single point, 3 runs (cell with vacuum): from 79 s (32 atoms, 4 k-points) to 4.9 min (48 atoms, 9 k-points) on 16 vCPUs (AMD EPYC), summing to 8.0 min.", "r²SCAN+rVV10 single point with band energies (48 atoms, 9 k-points, bands at 14 k-points, cell with vacuum): 8.6 min on 16 vCPUs (AMD EPYC).", "Together these used 32 vCPU-hours.", "These runs were for 4 cuts of its faces together."]}}